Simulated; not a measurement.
{"formula": "YZr3N4", "space_group": "Pm-3m", "property": "relaxed structure and formation energy", "method": {"name": "r²SCAN", "program": "dft", "known_error": "On compounds other than oxides and halides in our tests, it missed measured formation enthalpies by 0.06 eV per atom and volumes by 1.6% on average. Its competing phases and elements may have used any of our builds. Put on one zero, their energies agreed within 0.13 meV per atom in nine of ten, but about one magnetic run in fifty ended in another state."}, "notes": ["A learned potential took the relaxation's first steps, and DFT finished it. No distortion of lower symmetry was looked for, except any that an order of spins or orbitals brings, so the crystal may be unstable against one.", "The hull is built from a list of measured and predicted phases of these elements, in the same method. Most of those were relaxed by a learned potential and then loosely by DFT, which in a few left the potential's cell as it was.", "In our tests the cohesive energies of 22 transition metals missed by 0.4 eV per atom on average, and a compound carries its elements' errors in proportion.", "The states at the Fermi level are averaged over about 0.1 eV.", "A label such as N1 counts that element's sites, in the structure's order.", "The formation energy is relative to hcp Y (ferromagnetic in r²SCAN, unlike the real metal; the moments lower that metal by about 40 meV per Y atom), ω-Zr (lower in r²SCAN than its usual form) and N₂ molecules.", "Our list of phases has no other structure of this formula, so none was compared."], "structure": {"cell": {"a": 4.653}, "sites": [["Y", "1a", 0, 0, 0], ["Zr", "3c", 0, 0.5, 0.5], ["N", "1b", 0.5, 0.5, 0.5], ["N", "3d", 0.5, 0, 0]], "relaxed_in": "r²SCAN", "before_relaxation": {"source": "a calculated one from the Alexandria database", "space_group": "Pm-3m", "cell": {"a": 4.681}, "sites": [["Y", "1a", 0, 0, 0], ["Zr", "3c", 0, 0.5, 0.5], ["N", "1b", 0.5, 0.5, 0.5], ["N", "3d", 0.5, 0, 0]]}}, "values": {"formation_energy_eV_per_atom": -1.912, "energy_above_hull_meV_per_atom": 51, "cohesive_energy_eV_per_atom": 6.96, "band_gap_eV": 0.0, "states_at_fermi_level_per_eV_per_atom": 0.28, "unenhanced_sommerfeld_coefficient_mJ_per_K2_per_mol_of_atoms": 0.65, "density_g_per_cm3": 6.9, "volume_Å3_per_atom": 12.59, "magnetic_order": "none", "dimensions_of_bonding": 3, "is_polar": false, "nearest_neighbours_Å": {"Y–N": 2.33, "Zr–N": 2.33}, "neighbours": {"Y": "6 N at 2.33 Å and 12 Zr at 3.29 Å [YN₆ octahedron]", "Zr": "6 N at 2.33 Å, 4 Y at 3.29 Å and 8 Zr at 3.29 Å [ZrN₆ octahedron]", "N1": "6 Zr at 2.33 Å", "N2": "2 Y at 2.33 Å and 4 Zr at 2.33 Å"}, "lowest_mixture_of_other_formulas": [{"formula": "ZrN", "space_group": "P6_3/mmc", "share_of_atoms": 0.5, "formation_energy_eV_per_atom": -1.953, "structure_is_from": "our own calculations"}, {"formula": "YZrN2", "space_group": "R-3m", "share_of_atoms": 0.5, "formation_energy_eV_per_atom": -1.974, "structure_is_from": "Alexandria"}], "energy_above_that_mixture_meV_per_atom": 51}, "notes_on_the_results": {"notes": ["Through its 6 N, Y shares edges with 12 Zr, and corners with 6 Y (Y–N–Y 180°). Through its 6 N, Zr shares edges with 4 Y and 8 Zr, and corners with 6 Zr (Zr–N–Zr 180°).", "The ZrN in the mixture lies 16 meV per atom below a measured form, which is in space group Fm-3m (COD 1538058).", "No lower state came from starting with parallel spins."]}, "run_times": {"relaxation_and_ground_state": ["The learned potential PET-MAD, first guess at the structure, which DFT may not use (8 atoms): 10 s on 4 vCPUs (AMD EPYC).", "r²SCAN single point, 5 runs (8 atoms): from 3 s (5×5×5 k-mesh, spin-polarised) to 12 s (864 k-points) on 4 vCPUs, summing to 31 s.", "r²SCAN relaxation (8 atoms, 500 k-points, 4 steps): 7 s on 4 vCPUs (Intel Xeon 6975P-C).", "r²SCAN single point with band energies (8 atoms, 500 k-points, bands at 85 k-points): 6 s on 4 vCPUs (AMD EPYC 9R45).", "Together these used 3.6 vCPU-minutes."]}}